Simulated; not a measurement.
{"formula": "Ti2S3", "space_group": "R-3", "property": "band gap", "method": {"name": "HSE06, without phonons or spin–orbit coupling", "program": "dft", "known_error": "In our tests HSE06 closed several narrow gaps, of up to 0.3 eV, and an optical one of 0.75 eV. A zero can also be false where the real crystal has a lower symmetry."}, "notes": ["The calculation keeps the crystal's symmetry, so it could miss a gap that needs orbitals or charges to order, or atoms to pair.", "The remaining notes are on the crystal's structure and ground state.", "The crystal lies 17 meV per atom above another structure of this formula, one built by analogy with a form of Hf₂Se₃, in space group Cc."], "structure": {"cell": {"a": 5.947, "c": 17.326}, "sites": [["Ti", "3a", 0, 0, 0], ["Ti", "3b", 0, 0, 0.5], ["Ti", "6c", 0, 0, 0.1663], ["S", "18f", -0.0005, 0.331, 0.4163]], "relaxed_in": "r²SCAN", "starting_structure": "a calculated one from the Alexandria database"}, "values": {"band_gap_eV": 0.0}, "ground_state": {"method": "r²SCAN", "program": "dft", "energy_above_hull_meV_per_atom": 17, "band_gap_eV": 0.0, "magnetic_order": "none"}, "run_times": {"this_property": ["HSE06 single point with band energies (10 atoms, 98 k-points, bands at 5 k-points): 95 s on 16 vCPUs (AMD EPYC).", "HSE06 single point (10 atoms, 98 k-points): 46 s on 16 vCPUs (AMD EPYC).", "Together these used 38 vCPU-minutes."]}}